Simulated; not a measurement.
{"formula": "ReIr3", "space_group": "P6_3/mmc", "property": "relaxed structure and formation energy", "method": {"name": "r²SCAN", "program": "our DFT code", "known_error": "On alloys and other crystals with few anions or none in our tests, it missed measured formation enthalpies by 0.05 eV per atom and volumes by 1.5% on average. Its competing phases and elements may have used any of our builds. Put on one zero, their energies agreed within 0.13 meV per atom in nine of ten, but about one magnetic run in fifty ended in another state."}, "notes": ["A learned potential took the relaxation's first steps, and DFT finished it. No distortion of lower symmetry was looked for, except any that an order of spins or orbitals brings, so the crystal may be unstable against one.", "The values with spin–orbit coupling rest on a further run, with no atom moved. All the others leave it out. In our tests on six compounds, our DFT code and VASP differed by 0.01 eV per atom on average in the coupling's effect on the formation energy.", "The hull is built from a list of measured and predicted phases of these elements, in the same method. Most of those were relaxed by a learned potential and then loosely by DFT, which in a few left the potential's cell as it was.", "In our tests the cohesive energies of 22 transition metals missed by 0.4 eV per atom on average, and a compound carries its elements' errors in proportion.", "The states at the Fermi level are averaged over about 0.1 eV.", "The formation energy is relative to hcp Re and fcc Ir.", "The relaxed crystal is itself among the listed phases, one from the Materials Project."], "structure": {"cell": {"a": 5.49, "c": 4.367}, "sites": [["Re", "2c", "1/3", "2/3", 0.25], ["Ir", "6h", 0.8327, 0.6654, 0.25]], "relaxed_in": "r²SCAN", "before_relaxation": {"source": "a calculated one from the Materials Project", "space_group": "P6_3/mmc", "cell": {"a": 5.503, "c": 4.378}, "sites": [["Re", "2c", "1/3", "2/3", 0.25], ["Ir", "6h", 0.833, 0.666, 0.25]]}}, "values": {"formation_energy_eV_per_atom": -0.145, "energy_above_hull_meV_per_atom": 53, "cohesive_energy_eV_per_atom": 7.37, "band_gap_eV": 0.0, "states_at_fermi_level_per_eV_per_atom": 0.85, "unenhanced_sommerfeld_coefficient_mJ_per_K2_per_mol_of_atoms": 2.0, "density_g_per_cm3": 22.22, "volume_Å3_per_atom": 14.25, "magnetic_order": "none", "formation_energy_with_spin_orbit_eV_per_atom": -0.132, "band_gap_with_spin_orbit_eV": 0.0, "states_at_fermi_level_with_spin_orbit_per_eV_per_atom": 0.88, "dimensions_of_bonding": 3, "is_polar": false, "nearest_neighbours_Å": {"Re–Ir": 2.69}, "neighbours": {"Re": "12 Ir (6 at 2.69 and 6 at 2.75 Å) [anticuboctahedron]", "Ir": "4 Re (2 at 2.69 and 2 at 2.75 Å) and 8 Ir (4 at 2.70, 2 at 2.73 and 2 at 2.76 Å) [anticuboctahedron]"}, "shortest_distances_of_other_pairs_Å": {"Re–Re": 3.85}, "lowest_mixture_of_other_formulas": [{"formula": "ReIr2", "space_group": "Cmcm", "share_of_atoms": 0.625, "formation_energy_eV_per_atom": -0.251, "structure_is_from": "Alexandria"}, {"formula": "ReIr8", "space_group": "I4/mmm", "share_of_atoms": 0.375, "formation_energy_eV_per_atom": -0.11, "structure_is_from": "Alexandria"}], "energy_above_that_mixture_meV_per_atom": 53}, "notes_on_the_results": {"notes": ["Learned potentials relaxed some other structures of this formula and put them higher, and DFT didn't calculate them. The nearest are in space groups Pm-3m and R-3m, and are estimated to lie about 65 and 85 meV per atom higher.", "No lower state came from starting with parallel or opposed spins."]}, "run_times": {"relaxation_and_ground_state": ["The learned potential PET-MAD, first guess at the structure, which DFT may not use (8 atoms): 9 s on 4 vCPUs (AMD EPYC).", "Our DFT code, r²SCAN single point, 13 runs (8 atoms): from 8 s (392 k-points, light settings) to 28 s (392 k-points, spin-polarised, light settings) on 4 vCPUs (Intel Xeon), summing to 3.4 min.", "Our DFT code, r²SCAN single point, 4 runs (16 atoms, spin-polarised, light settings): from 19 s to 62 s (both of those: 192 k-points) on 16 vCPUs (Intel Xeon), summing to 2.3 min.", "Our DFT code, r²SCAN relaxation (8 atoms, 441 k-points, 5 steps): 10 s on 4 vCPUs (Intel Xeon).", "Our DFT code, r²SCAN relaxation (8 atoms, 891 k-points, 3 steps): 8 s on 16 vCPUs (Intel Xeon).", "Our DFT code, r²SCAN single point with band energies (8 atoms, 441 k-points, bands at 166 k-points): 14 s on 4 vCPUs (Intel Xeon).", "Our DFT code, r²SCAN single point with density of states (8 atoms, 189 k-points, 1,512-point k-mesh for the density of states): 19 s on 4 vCPUs (Intel Xeon).", "Our DFT code, r²SCAN+SOC single point with density of states (8 atoms, 189 k-points, 1,512-point k-mesh for the density of states): 19 s on 16 vCPUs (Intel Xeon).", "Together these used 61 vCPU-minutes."]}}